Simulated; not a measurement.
{"molecule": "PH2Ph", "what": "The cross section and rate for the ionisation of phenylphosphine by electrons, with its polarisability, in the gas", "formula": "C6H7P", "ligands": {"Ph": "phenyl"}, "about": "Each species is calculated as one molecule in vacuum, in its lowest form found. Molecules are chosen to fill series, and some have never been made.", "series": ["The ions of MH2Ph, in the gas", "The ions of PPhX2, in the gas", "The ions of PH2X, in the gas"], "method": {"structure": "The lowest form found of the neutral, a singlet, from starts that the learned potential OrbMol-v2 proposed. It was relaxed in ωB97X-D3(BJ), in PySCF.", "cross_section": "The binary-encounter-Bethe (BEB) model of Kim and Rudd (Phys. Rev. A 50, 3954), a formula with no fitted constant, on the binding and kinetic energies of Hartree–Fock orbitals from PySCF 2.15.1. Those are in def2-TZVP. The level with the largest share (99%) of the orbital that ωB97X-D3(BJ)'s ion lacks is moved to ωB97M-V's vertical ionisation energy, as is any that lies above that, and the others keep Hartree–Fock's energies, which are often too deep. The rates depend strongly on those levels, so they're rougher than the peak. It's the total over all the ions that a collision gives, but leaves out excitation followed by autoionisation. Orbitals of like energies are listed together. Atoms beyond Ne have that basis uncontracted, and SBKJC core potentials, after Huo and Kim (Chem. Phys. Lett. 319, 576). Ionisation from those cores is left out.", "on_G₀W₀'s_levels": "The same sum, on ωB97X-D3(BJ)'s orbitals in that basis, with their binding energies from PySCF's G₀W₀ (density-fitted, by analytic continuation), and with no level moved. Each estimates a band of the photoelectron spectrum, without spin–orbit coupling, though beyond about 20 eV a real band often breaks up into satellites. Levels that DFT puts deeper than 40 eV only keep DFT's energies, and are marked so. A level's make-up is Löwdin's, in the free atoms' orbitals.", "dipole_and_polarisability": "ωB97M-V without its VV10 term, in PySCF, with all electrons in x2c-TZVPPall and diffuse functions. The polarisability is the electronic part alone, from the dipole in small static fields."}, "checks_against_measurements": ["On 13 measured peak cross sections of main-group molecules (etchants, CO2 and halides of Si, Ga, Ge and Sn), BEB on Hartree–Fock's levels is off by a mean of 1.54 Å² (20.6%), and it misses the limits that were set beforehand (20% in values, 50% in their differences, and 85% of those with the right sign). Its mean signed error is -9.8%, and its largest is 3.71 Å². Its differences between related molecules are 38% off, and 10 of the 11 that are clearly not zero have the right sign. On those 13, BEB on G₀W₀'s levels is off by 22.7%, and misses the limits too. On 7 more (alcohols, oxides of nitrogen and C2H2), which are too few to judge, the two are off by 12.5% and 20.6%, or 16.1% and 19.5% with a rough value for SiMe4.", "The rates, and the cross sections away from the peak, aren't checked.", "On 240 measured photoelectron bands up to 20 eV, of 50 small closed-shell molecules with no metal (matched in order), G₀W₀ is off by a mean of 0.24 eV (1.6%) and at most 1.0 eV, which passes the limit of 3% that was set beforehand. On 58 measured first bands of closed shells, many with heavy atoms, G₀W₀ is off by a mean of 0.15 eV (1.3%) and at most 0.5 eV, which passes the limit of 3% that was set beforehand. Radicals' aren't checked.", "On 16 measured polarisabilities (of hydrides, halides, three metallocenes and OsO4), ωB97M-V is off by a mean of 0.31 Å³ (3.6%), which passes the limit of 6% that was set beforehand, as do its trends. It had no case like this one, so this counts as unchecked."], "vertical_ionisation_energy_eV": {"ωB97M-V": 9.22, "PBE0-D3(BJ)": 9.07, "r²SCAN-D4": 8.94, "B2GP-PLYP-D3(BJ)": 9.29, "CCSD(T)": 9.37}, "Hartree–Fock_orbitals_[binding_eV,kinetic_eV,electrons]": [[9.3, 27.9, 4, "moved to the ionisation energy"], [10.1, 17.9, 2], [12.9, 33.5, 2], [13.4, 22.3, 2], [13.6, 36.9, 2], [14.7, 18.1, 2], [15.2, 31.9, 2], [16.1, 32.2, 2], [17.2, 36.0, 4], [18.9, 26.2, 2], [21.4, 30.1, 2], [22.6, 38.5, 2], [23.7, 24.8, 2], [27.8, 41.0, 4], [31.4, 38.8, 2], [306.0, 435.9, 12]], "BEB_cross_section_Å²": {"10 eV": 0.272, "12 eV": 1.34, "15 eV": 3.12, "20 eV": 6.66, "30 eV": 11.8, "50 eV": 15.9, "70 eV": 16.6, "100 eV": 16.0, "200 eV": 12.4, "500 eV": 7.19, "1000 eV": 4.33}, "its_peak": {"eV": 70, "Å²": 16.6}, "BEB_rate_coefficient_for_Maxwellian_electrons_m³_per_s": {"kT = 2 eV": {"value": 6.2e-16, "with_the_methods'_highest_and_lowest_ionisation_energies": [5.8e-16, 7.1e-16]}, "kT = 3 eV": {"value": 4.4e-15, "with_the_methods'_highest_and_lowest_ionisation_energies": [4.2e-15, 4.8e-15]}, "kT = 5 eV": {"value": 2.5e-14, "with_the_methods'_highest_and_lowest_ionisation_energies": [2.5e-14, 2.7e-14]}, "kT = 10 eV": {"value": 1.2e-13, "with_the_methods'_highest_and_lowest_ionisation_energies": [1.2e-13, 1.3e-13]}}, "on_G₀W₀'s_levels": {"G₀W₀_levels_[binding_eV,kinetic_eV,electrons,make-up]": [[9.4, 28.9, 4, "86% C 2p"], [9.7, 20.9, 2, "58% P 3p, 24% C 2p"], [11.9, 34.5, 2, "58% C 2p, 21% H 1s"], [12.4, 37.4, 2, "68% C 2p, 29% H 1s"], [12.6, 21.9, 2, "48% C 2p, 27% H 1s"], [13.8, 24.7, 2, "55% C 2p, 22% H 1s"], [13.8, 27.8, 2, "58% C 2p, 22% H 1s"], [14.6, 33.1, 2, "72% C 2p, 25% H 1s"], [15.4, 36.6, 4, "66% C 2p"], [17.2, 26.5, 2, "55% C 2p, 28% H 1s"], [19.0, 33.2, 2, "45% C 2p, 20% C 2s"], [19.8, 39.1, 2, "52% C 2p, 30% C 2s"], [20.7, 23.4, 2, "33% P 3s, 30% C 2p"], [23.7, 41.2, 4, "58% C 2s, 26% C 2p"], [26.5, 39.3, 2, "72% C 2s"], [279.9, 435.4, 12, "99% C 1s", "DFT's"]], "BEB_cross_section_Å²": {"10 eV": 0.247, "12 eV": 1.29, "15 eV": 3.5, "20 eV": 7.62, "30 eV": 13.5, "50 eV": 17.8, "70 eV": 18.5, "100 eV": 17.7, "200 eV": 13.7, "500 eV": 7.86, "1000 eV": 4.73}, "its_peak": {"eV": 68, "Å²": 18.5}, "BEB_rate_coefficient_for_Maxwellian_electrons_m³_per_s": {"kT = 2 eV": 6.5e-16, "kT = 3 eV": 4.8e-15, "kT = 5 eV": 2.9e-14, "kT = 10 eV": 1.4e-13}, "agreement": "Its first level, at 9.34 eV, is 1% above ωB97M-V's vertical ionisation energy. Its peak is 11% above that on Hartree–Fock's levels, and its rate at kT = 3 eV is 9% above theirs."}, "in_ωB97M-V": {"dipole_moment_D": 1.24, "mean_polarisability_Å³": 14.5}, "atoms_in_ωB97X-D3(BJ)_Å": "P 0.000 0.000 0.000; H -0.933 0.326 -1.020; H 0.246 1.358 0.330; C -1.089 -1.614 1.986; C -1.973 -1.962 3.012; C -2.972 -1.071 3.402; C -3.088 0.168 2.763; C -2.208 0.511 1.739; C -1.198 -0.377 1.338; H -0.303 -2.312 1.683; H -1.877 -2.931 3.509; H -3.664 -1.339 4.206; H -3.871 0.869 3.067; H -2.303 1.481 1.242", "run_times": ["ωB97X-D3(BJ) relaxations of a neutral species, with its vibrations, and its single points in four functionals and with spin–orbit coupling, and its ions at that structure, its Hartree–Fock orbitals and its dipole in small fields, in PySCF (14 atoms): 276 s on 8 vCPUs (AMD EPYC).", "ωB97X-D3(BJ) single points of a neutral and its cation, with the neutral's Hartree–Fock orbitals and G0W0 levels, in PySCF (14 atoms): 117 s on 4 vCPUs (AMD EPYC)."]}